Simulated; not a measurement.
{"subject": "A step of wet etching: the Si–O bond of Si(OH)–O at a corner of the prism Si₆O₉, on the edge between its two triangles, whose other corners bear H, attacked in water by water, with 3 further water molecules", "context": "The cluster is a free molecule that stands for one site of SiO₂, with no lattice to hold it. The etchant is met in rinses and every aqueous bath. Clusters and etchants are crossed systematically, so this needn't be a workable etch, and one step's rate isn't a film's etch rate.", "cluster_smiles": "O[Si:1]12O[SiH]3O[SiH]4O[SiH](O[SiH](O3)O1)O[SiH](O4)[O:2]2", "etchant_smiles": "[OH2:3]", "numbered_atoms": "1 is the centre, 2 leaves it, and 3 or an atom like it attacks. Protons on N, O, S and halogens are free to move, so the names are of the starting forms.", "total_charge": 0, "method": {"search": "A learned potential (OrbMol-v2), with a correction for the solvent that we fitted to DFT, searched at random for the complexes, intermediates and saddles, with protons passing directly or by way of the other molecules. It kept only paths on which the named etchant breaks the named bond, though a water may bind the centre too, and which leave the cluster's other bonds whole. So an attack by another of the molecules, on another bond or on a capping group may be faster. Most of that search ran on a quicker network that we taught to copy the potential, which then refined the lowest. All structures are closed shells, so no path by way of radicals, or of the solid's own electrons and holes, was searched.", "structures_and_vibrations": "B3LYP-D4 in PySCF, in a C-PCM continuum of water with SMD's radii (but at least 2 Å for metals), then converged the lowest candidates, followed each saddle downhill to both its ends by relaxations in short steps, and gave the vibrations, by differences of its forces. Its basis is def2-SVP on H to F, and def2-TZVP on heavier atoms without the main groups' f functions, with diffuse functions on N, chalcogens and halogens. Every structure, vibration and energy here is from DFT or beyond. ", "energies": "Final energies are single points by PySCF, in the def2-TZVPD basis with density fitting, in SMD's continuum of water at 25 °C, with SMD18's radii for Br and I and at least 2 Å for each metal. Elements past Kr have def2's scalar-relativistic core potentials, and there is no other relativity, no spin–orbit coupling and no counterpoise correction. The second continuum is C-PCM, with 1.2 times the van der Waals radii (1.32 Å for H, and at least 2.4 Å for metals) and no surface tensions. The values in a vacuum are on the same structures. There most ions with two or more negative charges don't bind their last electrons, which only the basis holds in. CCSD(T) is a composite estimate of its basis limit in a vacuum, with ωB97M-V's solvation energy added: Hartree–Fock in quadruple zeta, MP2's correlation extrapolated from triple and quadruple zeta (both by PySCF), and Psi4's DLPNO-CCSD(T) less its local MP2 in triple zeta, with its normal cut-offs, but for a tight one on pairs and looser ones on triples. The bases are jun-cc-pV(n+d)Z for H, B to F and Al to Cl, cc-pwCVnZ for the d block, and aug-cc-pwCVnZ less its highest diffuse shell for the heavier p block, with core potentials from Cu on. The d block's outer cores and the heavier p block's d shells are correlated, and other cores are frozen. On 14 small reactions of ours, the local approximation was 0.014 eV (0.6% of their mean size) from canonical CCSD(T) on average, and at most 0.04 eV (3%), and bound every complex a little too weakly.", "charges_and_bond_orders": "Charges, Wiberg's bond orders (both in intrinsic atomic orbitals) and frontier levels are ωB97M-V's in SMD. Atoms are numbered by their lines in that point's own structure, and angles are in degrees.", "free_energies": "A free energy adds to each method's energy the zero-point and thermal terms of a rigid rotor and harmonic oscillator, with Grimme's free-rotor entropy for soft modes, at 1 mol/L. Each state is the lowest arrangement that was found for it, with no symmetry number or entropy of conformers, so values are for one bond. Changes of conformer and of hydrogen bonds, the moves of protons away from an intermediate's centre or within the reactants' and products' complexes, and a metal's uptake of water are all taken to be fast.", "barriers_and_rates": "The barrier is the largest rise in free energy along the path, from the separate reactants, their complex, or any intermediate that is reached before that rise's top. B3LYP-D4, with estimated thermal terms, judges which minima off the path are so reached. But where such a minimum seemed deep enough to raise the barrier, and its way in lay within about 30 kJ/mol of that top, ωB97M-V at 25 °C settles it for all methods. Every method's barrier is along the path that is lowest by ωB97M-V, which needn't be its own lowest. Rates are Eyring's, with no tunnelling or recrossing. The continuum is that of pure water at 25 °C at every temperature, which is a rough stand-in for a hot or concentrated bath, and its own entropy is counted in the energy. Bringing molecules together costs a gas's entropy here, so a barrier from the separate reactants probably grows too fast with temperature, by roughly 15 kJ/mol in 100 K, and these rates give no reliable activation energy."}, "known_errors": "These calculations missed their check against measurements, in every method. On 31 measured rates of molecules in water, ωB97M-V's barriers are 13 kJ/mol (17%) off on average, which is over a hundredfold in rate. It orders 49 of 53 clearly different pairs of molecules' rates rightly, but its differences are about as far off as the measured ones are large. Against 19 etch rates of Si, Ge and their compounds, each taken as one site's barrier, it's 27 kJ/mol (30%) off, and orders only 16 of 21 clear pairs rightly, so it doesn't predict selectivities. Its 22 activation energies are 30 kJ/mol (51%) too low on average. No molecule tested an oxidation, fluoride's attack on Si, or any bond of Si or Ge but Si–O, and nothing tested HfO₂, ZrO₂, a low-k film or any III–V compound but AlN. For Si–O bonds, ωB97M-V's barriers are 13 kJ/mol (19%) too high on average for four methylsiloxanes with H₃O⁺ and OH⁻, but 30 (30%) too low against six etch rates of silica. In our own tests, three new searches in place of the one, with an earlier and less thorough way of following them up, moved 102 barriers by 4 kJ/mol (6%) on average, 13 of them by over 10, and by at most 26. Converging and vibrating the structures again in a triple-zeta basis on every atom moved 21 smaller cases' barriers by 1.2 kJ/mol (1.4%) on average, and by at most 4. The forces leave out the grid's response. Adding it, on a finer grid, moved 34 structures' free energies by 0.3 kJ/mol on average (0.4% of a typical barrier), and by at most 3.", "separate_reactants": {"about": "The zero of every level is the cluster alone at 1 mol/L, and the etchant together with its waters at 13.8 mol/L, which is pure water's 55.3 shared among such clusters, each in the continuum.", "cluster": {"centre": "Si2", "centre's_charge": 1.96, "centre's_neighbours": [{"atoms": "Si2–O3", "group": "O(Si), which leaves", "length_ang": 1.629, "bond_order": 0.71, "charge": -1.01, "hydrogen_bonds_accepted": 0}, {"atoms": "Si2–O1", "group": "OH", "length_ang": 1.612, "bond_order": 0.81, "charge": -0.89, "hydrogen_bonds_accepted": 0, "angle_from_the_leaving_atom": 112}, {"atoms": "Si2–O15", "group": "O(Si)", "length_ang": 1.639, "bond_order": 0.7, "charge": -1.01, "hydrogen_bonds_accepted": 0, "angle_from_the_leaving_atom": 108}, {"atoms": "Si2–O16", "group": "O(Si)", "length_ang": 1.635, "bond_order": 0.71, "charge": -1.01, "hydrogen_bonds_accepted": 0, "angle_from_the_leaving_atom": 110}], "highest_filled_eV": -11.889, "lowest_empty_eV": 0.736}, "etchant_with_its_waters": {"molecules": "4 H₂O", "highest_filled_eV": -11.552}}, "mechanism": "associative: the centre takes a new group, and the bond breaks afterwards", "lowest_path_found": [{"point": "the reactants' complex", "molecules": "Si₆H₆O₁₀ + 4 H₂O", "free_energy_at_25_C_kJ_per_mol": {"ωB97M-V": 15.6, "PBE0-D3(BJ)": 10.5, "r²SCAN-D4": 10.9, "LC-ωPBE-D3(BJ)": 15.2, "ωB97M-V in C-PCM": 18.4}, "energy_without_thermal_terms_by_ωB97M-V_kJ_per_mol": -41.1, "centre": "Si2", "centre's_charge": 1.94, "centre's_neighbours": [{"atoms": "Si2–O16", "group": "O(Si), which leaves", "length_ang": 1.632, "bond_order": 0.7, "charge": -1.0, "hydrogen_bonds_accepted": 0}, {"atoms": "Si2–O1", "group": "OH", "length_ang": 1.601, "bond_order": 0.84, "charge": -0.92, "hydrogen_bonds_accepted": 0, "angle_from_the_leaving_atom": 111}, {"atoms": "Si2–O3", "group": "O(Si)", "length_ang": 1.636, "bond_order": 0.72, "charge": -1.01, "hydrogen_bonds_accepted": 0, "angle_from_the_leaving_atom": 109}, {"atoms": "Si2–O12", "group": "O(Si)", "length_ang": 1.651, "bond_order": 0.68, "charge": -1.01, "hydrogen_bonds_accepted": 1, "angle_from_the_leaving_atom": 108}]}, {"point": "saddle 1", "what": "Between the two ends of its descents, Si2–O19 forms.", "unstable_mode_per_cm": "112i", "that_mode_mostly_changes": ["Si2–O19"], "free_energy_at_25_C_kJ_per_mol": {"ωB97M-V": 46.0, "PBE0-D3(BJ)": 50.9, "r²SCAN-D4": 46.5, "LC-ωPBE-D3(BJ)": 50.2, "ωB97M-V in C-PCM": 49.1}, "energy_without_thermal_terms_by_ωB97M-V_kJ_per_mol": -9.2, "centre": "Si2", "centre's_charge": 1.91, "centre's_neighbours": [{"atoms": "Si2–O16", "group": "O(Si), which leaves", "length_ang": 1.639, "bond_order": 0.69, "charge": -1.0, "hydrogen_bonds_accepted": 0}, {"atoms": "Si2–O1", "group": "OH", "length_ang": 1.63, "bond_order": 0.78, "charge": -0.89, "hydrogen_bonds_accepted": 0, "angle_from_the_leaving_atom": 116}, {"atoms": "Si2–O3", "group": "O(Si)", "length_ang": 1.677, "bond_order": 0.65, "charge": -1.02, "hydrogen_bonds_accepted": 0, "angle_from_the_leaving_atom": 102}, {"atoms": "Si2–O12", "group": "O(Si)", "length_ang": 1.642, "bond_order": 0.69, "charge": -1.0, "hydrogen_bonds_accepted": 0, "angle_from_the_leaving_atom": 113}, {"atoms": "Si2–O19", "group": "OH₂", "length_ang": 2.454, "bond_order": 0.16, "charge": -0.77, "hydrogen_bonds_accepted": 0, "angle_from_the_leaving_atom": 79}]}, {"point": "intermediate 1", "what": "an adduct", "molecules": "Si₆H₈O₁₁ + 3 H₂O", "free_energy_at_25_C_kJ_per_mol": {"ωB97M-V": 42.3, "PBE0-D3(BJ)": 45.0, "r²SCAN-D4": 39.7, "LC-ωPBE-D3(BJ)": 43.4, "ωB97M-V in C-PCM": 45.7}, "energy_without_thermal_terms_by_ωB97M-V_kJ_per_mol": -19.2, "centre": "Si2", "centre's_charge": 1.88, "centre's_neighbours": [{"atoms": "Si2–O16", "group": "O(Si), which leaves", "length_ang": 1.666, "bond_order": 0.65, "charge": -1.01, "hydrogen_bonds_accepted": 0}, {"atoms": "Si2–O1", "group": "OH", "length_ang": 1.655, "bond_order": 0.75, "charge": -0.9, "hydrogen_bonds_accepted": 0, "angle_from_the_leaving_atom": 121}, {"atoms": "Si2–O3", "group": "O(Si)", "length_ang": 1.735, "bond_order": 0.58, "charge": -1.02, "hydrogen_bonds_accepted": 0, "angle_from_the_leaving_atom": 95}, {"atoms": "Si2–O12", "group": "O(Si)", "length_ang": 1.668, "bond_order": 0.66, "charge": -1.01, "hydrogen_bonds_accepted": 0, "angle_from_the_leaving_atom": 115}, {"atoms": "Si2–O19", "group": "OH₂", "length_ang": 1.942, "bond_order": 0.37, "charge": -0.71, "hydrogen_bonds_accepted": 0, "angle_from_the_leaving_atom": 85}]}, {"point": "saddle 2", "what": "Between the two ends of its descents, H28 moves from O17 to O19 and H30 moves from O19 to O18.", "unstable_mode_per_cm": "613i", "that_mode_mostly_changes": ["O19–H30", "O18–H30"], "free_energy_at_25_C_kJ_per_mol": {"ωB97M-V": 75.5, "PBE0-D3(BJ)": 69.0, "r²SCAN-D4": 59.6, "LC-ωPBE-D3(BJ)": 71.4, "ωB97M-V in C-PCM": 87.5}, "energy_without_thermal_terms_by_ωB97M-V_kJ_per_mol": 19.4, "note": "By ωB97M-V, with the thermal terms, it lies under a neighbouring minimum, and so is no barrier from that side.", "centre": "Si2", "centre's_charge": 1.87, "centre's_neighbours": [{"atoms": "Si2–O16", "group": "O(Si), which leaves", "length_ang": 1.684, "bond_order": 0.62, "charge": -1.01, "hydrogen_bonds_accepted": 0}, {"atoms": "Si2–O1", "group": "OH", "length_ang": 1.676, "bond_order": 0.72, "charge": -0.91, "hydrogen_bonds_accepted": 0, "angle_from_the_leaving_atom": 122}, {"atoms": "Si2–O3", "group": "O(Si)", "length_ang": 1.683, "bond_order": 0.64, "charge": -1.01, "hydrogen_bonds_accepted": 0, "angle_from_the_leaving_atom": 114}, {"atoms": "Si2–O12", "group": "O(Si)", "length_ang": 1.789, "bond_order": 0.53, "charge": -1.03, "hydrogen_bonds_accepted": 0, "angle_from_the_leaving_atom": 91}, {"atoms": "Si2–O17", "group": "OH", "length_ang": 1.792, "bond_order": 0.52, "charge": -0.84, "hydrogen_bonds_accepted": 2, "angle_from_the_leaving_atom": 89}], "other_changing_bonds": [{"atoms": "O17–H28", "length_ang": 1.538, "bond_order": 0.18}, {"atoms": "O18–H30", "length_ang": 1.188, "bond_order": 0.44}, {"atoms": "O19–H28", "length_ang": 1.029, "bond_order": 0.65}, {"atoms": "O19–H30", "length_ang": 1.237, "bond_order": 0.4}]}, {"point": "intermediate 2", "what": "an adduct", "molecules": "Si₆H₇O₁₁⁻ + H₃O⁺ + 2 H₂O", "free_energy_at_25_C_kJ_per_mol": {"ωB97M-V": 78.1, "PBE0-D3(BJ)": 72.5, "r²SCAN-D4": 63.4, "LC-ωPBE-D3(BJ)": 73.9, "ωB97M-V in C-PCM": 90.8}, "energy_without_thermal_terms_by_ωB97M-V_kJ_per_mol": 14.7, "centre": "Si2", "centre's_charge": 1.86, "centre's_neighbours": [{"atoms": "Si2–O16", "group": "O(Si), which leaves", "length_ang": 1.689, "bond_order": 0.62, "charge": -1.01, "hydrogen_bonds_accepted": 0}, {"atoms": "Si2–O1", "group": "OH", "length_ang": 1.674, "bond_order": 0.73, "charge": -0.91, "hydrogen_bonds_accepted": 0, "angle_from_the_leaving_atom": 118}, {"atoms": "Si2–O3", "group": "O(Si)", "length_ang": 1.684, "bond_order": 0.63, "charge": -1.01, "hydrogen_bonds_accepted": 0, "angle_from_the_leaving_atom": 115}, {"atoms": "Si2–O12", "group": "O(Si)", "length_ang": 1.785, "bond_order": 0.53, "charge": -1.02, "hydrogen_bonds_accepted": 0, "angle_from_the_leaving_atom": 92}, {"atoms": "Si2–O17", "group": "OH", "length_ang": 1.788, "bond_order": 0.52, "charge": -0.84, "hydrogen_bonds_accepted": 2, "angle_from_the_leaving_atom": 91}]}, {"point": "saddle 3", "what": "Between the two ends of its descents, Si2–O16 breaks, H30 moves from O18 to O16 and H34 moves from O20 to O18.", "unstable_mode_per_cm": "386i", "that_mode_mostly_changes": ["O16–H30", "O18–H30"], "free_energy_at_25_C_kJ_per_mol": {"ωB97M-V": 96.3, "PBE0-D3(BJ)": 94.1, "r²SCAN-D4": 84.1, "LC-ωPBE-D3(BJ)": 94.9, "ωB97M-V in C-PCM": 104.3}, "energy_without_thermal_terms_by_ωB97M-V_kJ_per_mol": 47.4, "centre": "Si2", "centre's_charge": 1.87, "centre's_neighbours": [{"atoms": "Si2–O16", "group": "O(Si), which leaves", "length_ang": 2.101, "bond_order": 0.31, "charge": -0.95, "hydrogen_bonds_accepted": 1}, {"atoms": "Si2–O1", "group": "OH", "length_ang": 1.649, "bond_order": 0.78, "charge": -0.89, "hydrogen_bonds_accepted": 0, "angle_from_the_leaving_atom": 82}, {"atoms": "Si2–O3", "group": "O(Si)", "length_ang": 1.67, "bond_order": 0.65, "charge": -1.01, "hydrogen_bonds_accepted": 0, "angle_from_the_leaving_atom": 84}, {"atoms": "Si2–O12", "group": "O(Si)", "length_ang": 1.658, "bond_order": 0.67, "charge": -1.01, "hydrogen_bonds_accepted": 0, "angle_from_the_leaving_atom": 90}, {"atoms": "Si2–O19", "group": "OH", "length_ang": 1.714, "bond_order": 0.61, "charge": -0.89, "hydrogen_bonds_accepted": 1, "angle_from_the_leaving_atom": 169}], "other_changing_bonds": [{"atoms": "O16–H30", "length_ang": 1.303, "bond_order": 0.33}, {"atoms": "O18–H30", "length_ang": 1.136, "bond_order": 0.49}, {"atoms": "O18–H34", "length_ang": 1.035, "bond_order": 0.63}, {"atoms": "O20–H34", "length_ang": 1.513, "bond_order": 0.2}]}, {"point": "the products' complex", "molecules": "Si₆H₈O₁₁ + 3 H₂O", "free_energy_at_25_C_kJ_per_mol": {"ωB97M-V": 13.2, "PBE0-D3(BJ)": 6.8, "r²SCAN-D4": 4.2, "LC-ωPBE-D3(BJ)": 15.0, "ωB97M-V in C-PCM": 15.4}, "energy_without_thermal_terms_by_ωB97M-V_kJ_per_mol": -37.8, "centre": "Si2", "centre's_charge": 1.93, "centre's_neighbours": [{"atoms": "Si2–O16", "group": "OH(Si), which leaves", "length_ang": 3.734, "bond_order": 0, "charge": -0.9, "hydrogen_bonds_accepted": 1}, {"atoms": "Si2–O1", "group": "OH", "length_ang": 1.615, "bond_order": 0.8, "charge": -0.93, "hydrogen_bonds_accepted": 0}, {"atoms": "Si2–O3", "group": "O(Si)", "length_ang": 1.641, "bond_order": 0.7, "charge": -1.01, "hydrogen_bonds_accepted": 0}, {"atoms": "Si2–O12", "group": "O(Si)", "length_ang": 1.664, "bond_order": 0.66, "charge": -1.01, "hydrogen_bonds_accepted": 1}, {"atoms": "Si2–O17", "group": "OH", "length_ang": 1.615, "bond_order": 0.8, "charge": -0.92, "hydrogen_bonds_accepted": 0}]}], "barrier": {"at_25_C_kJ_per_mol": {"ωB97M-V": 96.3, "PBE0-D3(BJ)": 94.1, "r²SCAN-D4": 84.1, "LC-ωPBE-D3(BJ)": 94.9, "ωB97M-V in C-PCM": 104.3}, "range_over_the_methods_kJ_per_mol": 20.2, "that_range_as_percent_of_ωB97M-V's_barrier": 21, "by_ωB97M-V_it_runs": "from the separate reactants to saddle 3", "its_parts_by_ωB97M-V_kJ_per_mol": {"energy_in_a_vacuum": 63.6, "the_continuum": -16.2, "zero_point_energy": 0.5, "thermal_enthalpy": -2.5, "minus_T_times_entropy": 50.9}, "the_same_rise_by_the_structures'_B3LYP-D4_kJ_per_mol": 92.2}, "rates": [{"celsius": 25, "barrier_by_ωB97M-V_kJ_per_mol": 96.3, "log10_of_the_rate_per_second_in_pure_water": {"ωB97M-V": -4.1, "PBE0-D3(BJ)": -3.7, "r²SCAN-D4": -1.9, "LC-ωPBE-D3(BJ)": -3.8, "ωB97M-V in C-PCM": -5.5}}, {"celsius": 80, "barrier_by_ωB97M-V_kJ_per_mol": 106.4, "log10_of_the_rate_per_second_in_pure_water": {"ωB97M-V": -2.9, "PBE0-D3(BJ)": -2.5, "r²SCAN-D4": -1.1, "LC-ωPBE-D3(BJ)": -2.7, "ωB97M-V in C-PCM": -4.0}}, {"celsius": 160, "barrier_by_ωB97M-V_kJ_per_mol": 121.2, "log10_of_the_rate_per_second_in_pure_water": {"ωB97M-V": -1.7, "PBE0-D3(BJ)": -1.4, "r²SCAN-D4": -0.2, "LC-ωPBE-D3(BJ)": -1.5, "ωB97M-V in C-PCM": -2.6}}], "net_reaction": {"about": "That bond's reaction with the neutral reagent, between separate molecules in the continuum with no explicit water, each at 1 mol/L but for water, which is pure. Against eight measured equilibria, ωB97M-V's net reactions are 28 kJ/mol (109%) too favourable for the four in which HF replaces a borate's OH, and 6 (47%) off on average for the rest.", "smiles": "O + O[Si]12O[SiH]3O[SiH]4O[SiH](O3)O[SiH](O[SiH](O4)O1)O2 >> O[SiH]1O[SiH]2O[SiH](O1)O[SiH]1O[SiH](O2)O[Si](O)(O)O1", "free_energy_at_25_C_kJ_per_mol": {"ωB97M-V": 13.6, "PBE0-D3(BJ)": 9.9, "r²SCAN-D4": 8.2, "LC-ωPBE-D3(BJ)": 16.9, "CCSD(T)": 13.3, "ωB97M-V in C-PCM": 13.8}, "energy_without_thermal_terms_by_ωB97M-V_kJ_per_mol": -15.1}, "other_saddles_or_held_points": {"about": "These are the structures' own B3LYP-D4 energies, with no thermal terms, above the reactants' complex. None is on the paths above.", "list": [{"between": ["the products' complex", "intermediate 1"], "is_a_saddle": true, "energy_kJ_per_mol": 106.9, "changing_bonds_ang": ["Si–O 2.23", "O–H 1.04", "O–H 1.08", "O–H 1.39", "O–H 1.50"]}]}, "starts_in_the_search": 10226, "series": ["SiOH with three bridges to a siloxane cage, in which what changes is the cage", "Si(OH)–O at a corner of the prism Si₆O₉, on the edge between its two triangles, whose other corners bear H with each etchant"], "structures_ang": {"the separate cluster": ["O -0.944 -2.600 2.457", "Si -0.558 -1.480 1.365", "O 0.094 -2.146 0.029", "Si 0.745 -1.640 -1.383", "O -0.365 -0.723 -2.177", "Si -0.638 0.900 -2.189", "O 0.791 1.589 -1.754", "Si 2.067 1.010 -0.892", "O 1.995 -0.626 -1.045", "O 1.855 1.397 0.682", "Si 0.745 1.166 1.860", "O -0.700 1.759 1.345", "Si -1.958 1.045 0.561", "O -1.756 1.251 -1.049", "O -1.833 -0.558 0.904", "O 0.513 -0.452 2.049", "H -1.411 -3.411 2.204", "H 1.170 -2.788 -2.175", "H -1.091 1.366 -3.493", "H 3.335 1.547 -1.371", "H 1.186 1.798 3.096", "H -3.242 1.594 0.977"], "the reactants' complex": ["O 1.928 -1.196 -1.829", "Si 0.478 -0.727 -1.337", "O -0.676 -1.213 -2.390", "Si -2.109 -0.532 -2.822", "O -3.277 -1.076 -1.816", "Si -3.645 -1.096 -0.224", "O -3.634 0.449 0.343", "Si -2.446 1.364 1.014", "O -1.712 2.219 -0.169", "Si -0.926 1.924 -1.572", "O -1.921 1.083 -2.573", "O 0.337 0.916 -1.256", "O -1.352 0.294 1.631", "Si -1.050 -1.287 1.259", "O -2.434 -1.860 0.587", "O 0.134 -1.325 0.141", "O 1.409 1.138 2.483", "O 2.727 1.927 0.167", "O 3.812 -0.663 -0.056", "O 2.840 -1.213 2.399", "H 2.702 -1.063 -1.204", "H -2.457 -0.835 -4.204", "H -4.933 -1.744 -0.015", "H -2.960 2.263 2.040", "H -0.482 3.178 -2.167", "H -0.659 -2.050 2.438", "H 1.838 1.496 1.668", "H 0.468 1.049 2.256", "H 1.988 1.797 -0.453", "H 3.266 1.113 0.057", "H 3.521 -0.958 0.850", "H 4.728 -0.962 -0.166", "H 2.253 -1.983 2.421", "H 2.245 -0.426 2.497"], "saddle 1": ["O -2.232 -2.437 0.467", "Si -0.862 -1.567 0.315", "O 0.143 -2.291 1.445", "Si 1.257 -1.760 2.505", "O 2.752 -1.925 1.845", "Si 3.499 -1.474 0.466", "O 3.449 0.167 0.348", "Si 2.362 1.181 -0.348", "O 1.247 1.620 0.758", "Si 0.153 0.898 1.743", "O 0.963 -0.152 2.718", "O -0.859 -0.009 0.835", "O 1.604 0.289 -1.516", "Si 1.418 -1.349 -1.697", "O 2.630 -2.024 -0.818", "O -0.023 -1.766 -1.079", "O -1.847 2.964 -0.227", "O -3.918 1.218 0.256", "O -2.401 -0.541 -1.299", "O -0.832 1.526 -2.372", "H -2.204 -3.101 1.174", "H 1.218 -2.479 3.774", "H 4.868 -1.974 0.447", "H 3.003 2.362 -0.912", "H -0.554 1.905 2.524", "H 1.498 -1.736 -3.100", "H -1.452 2.542 -1.025", "H -2.105 3.853 -0.512", "H -3.873 0.951 1.186", "H -3.212 1.904 0.154", "H -1.878 0.138 -1.776", "H -3.025 -0.007 -0.755", "H 0.083 1.214 -2.240", "H -0.871 1.858 -3.282"], "intermediate 1": ["O -2.189 -2.413 0.545", "Si -0.916 -1.411 0.212", "O 0.143 -2.165 1.360", "Si 1.203 -1.729 2.493", "O 2.741 -1.913 1.928", "Si 3.545 -1.455 0.586", "O 3.530 0.190 0.486", "Si 2.475 1.227 -0.227", "O 1.345 1.681 0.857", "Si 0.211 0.962 1.807", "O 0.973 -0.118 2.786", "O -0.809 0.120 0.865", "O 1.733 0.362 -1.423", "Si 1.540 -1.274 -1.639", "O 2.724 -1.976 -0.740", "O 0.071 -1.676 -1.104", "O -2.141 2.921 -0.320", "O -3.920 0.892 0.145", "O -2.150 -0.639 -1.074", "O -0.828 1.404 -2.270", "H -1.993 -3.040 1.257", "H 1.086 -2.496 3.733", "H 4.908 -1.973 0.613", "H 3.153 2.402 -0.762", "H -0.473 1.989 2.586", "H 1.687 -1.630 -3.046", "H -1.637 2.488 -1.046", "H -2.465 3.752 -0.697", "H -4.756 1.046 -0.321", "H -3.384 1.715 0.007", "H -1.696 0.056 -1.620", "H -2.907 -0.148 -0.632", "H 0.124 1.239 -2.130", "H -0.926 1.611 -3.213"], "saddle 2": ["O -0.251 -3.187 1.227", "Si -0.099 -1.621 0.649", "O 0.815 -0.433 1.415", "Si 2.150 0.446 1.173", "O 1.767 1.788 0.297", "Si 1.135 2.148 -1.160", "O 2.050 1.461 -2.337", "Si 1.945 -0.004 -3.087", "O 2.836 -1.092 -2.267", "Si 2.778 -1.696 -0.727", "O 3.202 -0.459 0.291", "O 1.285 -2.143 -0.358", "O 0.357 -0.418 -2.995", "Si -0.818 -0.025 -1.914", "O -0.358 1.448 -1.281", "O -0.934 -1.079 -0.709", "O -1.504 -1.178 1.669", "O -2.311 2.150 0.669", "O -3.540 0.072 0.763", "O -1.138 1.336 2.851", "H 0.431 -3.775 0.871", "H 2.761 0.878 2.429", "H 1.049 3.596 -1.322", "H 2.399 0.081 -4.472", "H 3.771 -2.770 -0.648", "H -2.100 0.112 -2.602", "H -1.714 -1.840 2.343", "H -2.769 -0.531 1.081", "H -1.642 2.053 -0.046", "H -2.979 1.168 0.642", "H -3.835 -0.261 -0.099", "H -1.803 1.997 1.533", "H -1.169 0.398 2.537", "H -1.767 1.380 3.587"], "intermediate 2": ["O -1.056 -3.060 0.913", "Si -0.636 -1.556 0.311", "O 0.468 -0.481 0.991", "Si 1.905 0.191 0.682", "O 1.681 1.560 -0.208", "Si 1.009 1.950 -1.641", "O 1.765 1.121 -2.841", "Si 1.419 -0.327 -3.549", "O 2.177 -1.515 -2.731", "Si 2.136 -2.068 -1.173", "O 2.776 -0.872 -0.221", "O 0.624 -2.312 -0.701", "O -0.207 -0.506 -3.393", "Si -1.261 0.052 -2.257", "O -0.557 1.432 -1.651", "O -1.460 -0.987 -1.049", "O -1.843 -0.818 1.405", "O -0.704 2.351 2.923", "O -2.007 1.797 0.889", "O -0.875 -0.008 3.750", "H -0.545 -3.772 0.501", "H 2.620 0.553 1.904", "H 1.095 3.392 -1.851", "H 1.828 -0.340 -4.949", "H 2.985 -3.260 -1.115", "H -2.541 0.371 -2.886", "H -2.699 -1.271 1.405", "H -2.028 0.805 1.041", "H -0.721 1.388 3.357", "H 0.221 2.586 2.735", "H -1.530 1.912 0.046", "H -1.219 2.210 1.993", "H -1.274 -0.408 2.922", "H -1.542 -0.109 4.448"], "saddle 3": ["O 2.296 -0.078 -1.539", "Si 1.421 -0.242 -0.151", "O 0.289 0.762 0.555", "Si -0.448 0.589 1.997", "O -2.067 0.463 1.769", "Si -3.082 -0.500 0.923", "O -2.871 -2.060 1.412", "Si -1.881 -3.245 0.844", "O -0.520 -3.274 1.751", "Si 0.700 -2.197 1.950", "O 0.091 -0.831 2.638", "O 1.245 -1.769 0.470", "O -1.480 -2.808 -0.685", "Si -1.551 -1.374 -1.497", "O -2.658 -0.468 -0.659", "O -0.121 -0.619 -1.528", "O 2.479 3.085 0.494", "O -0.246 1.485 -2.755", "O 2.678 0.367 0.842", "O 0.549 3.472 -1.374", "H 1.865 -0.413 -2.339", "H -0.192 1.700 2.910", "H -4.459 -0.063 1.129", "H -2.531 -4.551 0.891", "H 1.727 -2.795 2.799", "H -2.057 -1.600 -2.854", "H 3.334 3.434 0.200", "H 1.257 3.304 -0.694", "H 0.323 1.432 -3.541", "H -0.184 0.501 -2.191", "H 2.635 2.123 0.666", "H 3.565 0.045 0.627", "H -0.197 3.848 -0.882", "H 0.093 2.275 -2.179"], "the products' complex": ["O -0.759 1.710 -2.934", "Si -0.431 0.513 -1.900", "O 0.449 -0.624 -2.691", "Si 1.918 -1.292 -2.403", "O 1.728 -2.687 -1.576", "Si 1.581 -3.297 -0.071", "O 2.530 -2.429 0.955", "Si 2.173 -1.189 1.976", "O 2.323 0.219 1.162", "Si 2.153 0.851 -0.330", "O 2.716 -0.216 -1.445", "O 0.547 1.026 -0.656", "O 0.606 -1.401 2.414", "Si -0.624 -2.256 1.725", "O 0.043 -3.080 0.463", "O -1.749 -1.258 1.112", "O -1.803 -0.080 -1.289", "O -2.512 0.882 2.362", "O -2.124 3.638 -1.655", "O -1.188 2.763 0.847", "H -1.304 2.459 -2.561", "H 2.643 -1.546 -3.643", "H 1.956 -4.707 -0.082", "H 3.056 -1.180 3.137", "H 2.864 2.124 -0.400", "H -1.181 -3.186 2.709", "H -3.467 1.035 2.300", "H -1.783 -0.587 -0.437", "H -2.091 1.615 1.849", "H -2.077 -0.455 1.639", "H -3.087 3.533 -1.706", "H -1.892 3.432 -0.720", "H -0.750 3.453 1.371", "H -0.463 2.220 0.477"]}, "run_times": ["search by a learned potential (OrbMol-v2) plus a model of solvation (34 atoms): 1,152 s on 32 vCPUs (AMD EPYC).", "convergence of saddles, with the descents to their ends, by B3LYP-D4 in C-PCM water, in PySCF, 6 runs (34 atoms): 1,561 to 3,503 s each on 16 vCPUs (AMD EPYC, Intel Xeon).", "relaxation of the lowest candidates by B3LYP-D4 in C-PCM water, in PySCF, 6 runs (22 to 34 atoms): 322 to 1,548 s each on 16 vCPUs (AMD EPYC, Intel Xeon).", "vibrations by B3LYP-D4 in C-PCM water, in PySCF, 16 runs (22 to 34 atoms): 640 to 1,420 s each on 32 vCPUs (AMD EPYC, Intel Xeon).", "def2-TZVPD single points in PySCF, in four functionals in SMD water, and in ωB97M-V also in C-PCM and a vacuum, 12 runs (34 atoms): 832 to 1,390 s each on 16 vCPUs (AMD EPYC, Intel Xeon).", "search by a learned potential (OrbMol-v2) plus a model of solvation, 3 runs (12 to 25 atoms): 287 to 380 s each on 16 vCPUs (AMD EPYC).", "relaxation of the lowest candidates by B3LYP-D4 in C-PCM water, in PySCF, 2 runs (3 to 12 atoms): 17 to 133 s each on 4 vCPUs (AMD EPYC).", "vibrations by B3LYP-D4 in C-PCM water, in PySCF, 2 runs (3 to 12 atoms): 7 to 235 s each on 4 vCPUs (AMD EPYC, Intel Xeon).", "search by a learned potential (OrbMol-v2) plus a model of solvation (3 atoms): 10 s on 4 vCPUs (AMD EPYC).", "def2-TZVPD single points in PySCF, in four functionals in SMD water, and in ωB97M-V also in C-PCM and a vacuum, 2 runs (22 to 25 atoms): 716 to 865 s each on 8 vCPUs (AMD EPYC).", "def2-TZVPD single points in PySCF, in four functionals in SMD water, and in ωB97M-V also in C-PCM and a vacuum, 2 runs (3 to 12 atoms): 18 to 81 s each on 4 vCPUs (AMD EPYC)."]}